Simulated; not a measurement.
{"formula": "LaGaO3", "space_group": "Pm-3m", "property": "large polarons", "method": {"name": "r²SCAN, by Fröhlich's model and Feynman's solution of it, from the band masses, the Born charges and the vibrations at Γ", "program": "dft", "known_error": "In our tests on six simple semiconductors and halides, the electrons' coupling lay within 20% of the value that follows from measurements in five (listed by Devreese, arXiv:cond-mat/0004497) and was half of it in CuCl (whose measured phonon we took from memory), and holes, edges of d or f bands and compounds of Pb, Bi or Po weren't tested."}, "notes": ["Masses are in electron masses, at the polar phonons' energy from each band edge, and α is the Fröhlich coupling. The model leaves out short-range forces, which can trap a carrier whatever its α.", "The remaining notes are on the crystal's structure and ground state.", "The gap in r²SCAN is typically 20 to 30% too narrow, by our tests."], "structure": {"cell": {"a": 3.878}, "sites": [["La", "1a", 0, 0, 0], ["Ga", "1b", 0.5, 0.5, 0.5], ["O", "3c", 0, 0.5, 0.5]], "relaxed_in": "r²SCAN", "starting_structure": "a calculated one from the Materials Project"}, "values": {"electron_frohlich_coupling": 2.45, "electron_polaron_binding_meV": 148, "electron_polaron_mass_m_e": 1.1, "hole_frohlich_coupling": 4.6, "hole_polaron_binding_meV": 288, "hole_polaron_mass_m_e": null, "mean_longitudinal_polar_phonon_meV": 58}, "ground_state": {"method": "r²SCAN", "program": "dft", "energy_above_hull_meV_per_atom": 40, "magnetic_order": "none"}, "notes_on_the_results": {"notes": ["ε∞ is 4.78 and ε₀ is 89.9, and 1/ε∞ − 1/ε₀, as a mean over directions, is 0.198. The longitudinal polar modes that screen most lie between 23 and 89 meV. One mean stands for them only roughly.", "Electrons, at Γ: the conductivity mass is 0.65, and α uses ⟨√m⟩² = 0.63, over 2 bands. Summed over the polar modes, α is 2.45, and with a mean phonon of 58 meV the length √(ħ/2mω) is 10.2 Å. The polaron is bound by 148 meV, and its mass is 1.1. The bands' mixing, which is left out, would make the polaron heavier.", "Holes, at R: the conductivity mass is 1.9, and α uses ⟨√m⟩² = 2.2, over 5 bands. Summed over the polar modes, α is 4.60, and with a mean phonon of 58 meV the length √(ħ/2mω) is 5.4 Å. The polaron is bound by 288 meV, and its mass is 6.1. The bands' mixing, which is left out, would make the polaron heavier. By direction and band, the masses run from about 0.34 to 24 or more, so one mass stands for them only roughly. So heavy a carrier, with so short a length, may really be a small polaron, which this model doesn't describe. Many carriers would lie further from the edge than the band was followed, so the conductivity mass and the polaron's mass are rough. The band is no ellipsoid, and by a rough estimate its warping could change the polaron's mass by over a fifth. So the polaron's mass counts as no value. At 0.81 Å⁻¹ from this edge the band is still within 0.04 eV of it, where even the heaviest fitted mass would put it 0.11 eV away. So the band is flatter along that way than the model takes it to be, or has another valley there, and these carriers' values are rough. By another interpolation of the bands, summed over the whole zone with any other valleys, the conductivity mass is about 1.7 instead.", "Each band within 0.12 eV of an edge is calculated out to 0.4 Å⁻¹ from it, and interpolated smoothly between the calculated directions. The conductivity mass is from the carriers' mean squared speed in those bands, by Boltzmann's weights. Their kT is set to two fifths of the phonons' energy, so that a parabolic band's current would be carried at that energy.", "For the coupling and the range of masses, a band is taken as a parabola in each direction, which understates α and the polaron's mass where it flattens further out. Where it doesn't reach the phonons' energy, the parabola is fitted where it comes nearest to that, and is rough. In the coupling, a split-off band counts by its Boltzmann factor at 300 K, or is left out if it's over 0.04 eV away and flat in some direction. A polaron's mass is the conductivity mass times the factor that Feynman's whole solution gives for the ellipsoid that best fits its band.", "The remaining notes are on the crystal's structure and ground state.", "The crystal lies 40 meV per atom above another structure of this formula, a measured one (COD 1526869) in space group Pnma."]}, "run_times": {"this_property": ["r²SCAN DFPT Γ-point phonons, permittivity and Born charges with their ground state (5 atoms, 256 k-points, 256-point k-mesh for the field's response in a reduced basis): 41 s on 4 vCPUs (AMD EPYC).", "r²SCAN single point with band energies, 2 runs (5 atoms, 256 k-points, bands at 49 k-points): 1 s each on 4 vCPUs (AMD EPYC).", "Together these used 2.9 vCPU-minutes."]}}